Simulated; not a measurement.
{"material": "amorphous Sn₀.₆La₀.₄O₁.₈ on 4H-SiC", "family": "amorphous insulators on GaN and silicon carbide", "design": {"channel": "4H-SiC", "host": "Sn", "guest": "La", "share": 0.4, "nitrogen": 0}, "what": "one periodic stack of amorphous Sn₀.₆La₀.₄O₁.₈ and 4H-SiC(0001), with two interfaces", "formula": "La14Sn21C120H24O75Si120", "method": "Quenched from the melt with the learned potential PET-MAD, and partly relaxed in r²SCAN with the channel's inner planes held. The barriers use this stack's line-up, HSE06 edges for the channel, and dielectric-dependent PBE0 edges for the vibrating glass. The channel is two mirrored halves, whose backs are capped with hydrogen and face each other across a gap.", "check_against_measurements": {"summary": "Barriers for holes were compared with 18 photoemission values from three groups, mostly of simple oxides on GaN. A change of insulator within one group's values was 0.63 eV off, against 1.03 eV for predicting no change, but among the metal oxides alone it was hardly better than predicting no change. Barriers for electrons failed the same check (1.6 eV off, no better than no change), and oxynitrides, the interface's own dipole and the other properties are unchecked.", "properties": {"barrier for holes": {"bar": "missed, with an error in a change of 0.63 eV, where 0.5 was allowed and predicting no change gives 1.03", "least_change_taken_as_resolved": "0.65 eV"}}, "failed": {"barrier for electrons": "an error in a change of 1.63 eV, against a bar of 0.50 and 1.60 for predicting no change"}}, "known_limit": "Against 12 measured cases on GaN and SiC, ten of this method's conduction edges were within about 0.8 eV, as often high as low. MgO's was about 3 eV too low, and that of an oxide of Al and Ti 1.5 eV too high. So a change in the barrier for electrons between insulators was no better than predicting none.", "caveats": ["By our own rule, a cell is partly crystallised if its cations' strongest Bragg peak is over half a perfect crystal's. Glassy ones have 0.15 to 0.4 of it, and some lie between.", "The hybrid's gaps of these glasses can miss those of real films by about 2 eV either way. Silica's is 9.9 eV against a measured 8.9 (Afanas'ev and Stesmans, 2000), and MgO's barriers on GaN are 2.3 eV for holes and 0.1 for electrons, against a measured 1.2 and 2.8 (Supardan and colleagues, 2019)."], "quench_ps": 13.8, "partly_crystallised": false, "strongest_bragg_peak_of_the_cations": 0.339, "barriers_ev": {"electrons": -1.527, "holes": 2.417}, "r2scan_gap_at_one_k_point_ev": 1.309, "largest_force_left_ev_angstrom": 0.297, "structure_from_learned_potential": {"lattice_angstrom": [[9.228, 5.328, 0.0], [-9.228, 5.328, 0.0], [0.0, 0.0, 45.628]], "sites_fractional": [["Si", 0.0003, 0.5036, 0.601], ["Si", 0.1677, 0.8362, 0.6012], ["Si", 0.0011, 0.0023, 0.6002], ["Si", 0.1623, 0.3329, 0.5994], ["Si", 0.3311, 0.6657, 0.6016], ["Si", 0.3342, 0.1694, 0.6023], ["Si", 0.4942, 0.4997, 0.6014], ["Si", 0.6626, 0.8333, 0.604], ["Si", 0.5034, 0.0054, 0.6004], ["Si", 0.6668, 0.3373, 0.601], ["Si", 0.8367, 0.6727, 0.6006], ["Si", 0.8317, 0.1722, 0.6002], ["C", 0.1673, 0.6694, 0.587], ["C", 0.3342, 0.0029, 0.5873], ["C", 0.1672, 0.1681, 0.5866], ["C", 0.3306, 0.5004, 0.5864], ["C", 0.4985, 0.8339, 0.5876], ["C", 0.4992, 0.336, 0.5873], ["C", 0.6649, 0.6675, 0.5881], ["C", 0.8312, 0.0013, 0.5881], ["C", 0.6669, 0.1715, 0.5858], ["C", 0.8337, 0.5039, 0.587], ["C", 0.0019, 0.8369, 0.5862], ["C", 0.9985, 0.3362, 0.586], ["Si", 0.167, 0.6672, 0.5459], ["Si", 0.3333, 0.0006, 0.546], ["Si", 0.167, 0.1667, 0.5456], ["Si", 0.333, 0.5002, 0.5455], ["Si", 0.4998, 0.8332, 0.5462], ["Si", 0.4997, 0.3337, 0.546], ["Si", 0.6661, 0.6669, 0.5464], ["Si", 0.8323, 0.9997, 0.5463], ["Si", 0.6667, 0.1676, 0.5453], ["Si", 0.8333, 0.5006, 0.5458], ["Si", 0.0004, 0.8339, 0.5454], ["Si", 0.9996, 0.3339, 0.5453], ["C", 0.1667, 0.5, 0.5317], ["C", 0.3333, 0.8333, 0.5317], ["C", 0.1667, 1.0, 0.5317], ["C", 0.3333, 0.3333, 0.5317], ["C", 0.5, 0.6667, 0.5317], ["C", 0.5, 0.1667, 0.5317], ["C", 0.6667, 0.5, 0.5317], ["C", 0.8333, 0.8333, 0.5317], ["C", 0.6667, 1.0, 0.5317], ["C", 0.8333, 0.3333, 0.5317], ["C", 0.0, 0.6667, 0.5317], ["C", 0.0, 0.1667, 0.5317], ["Si", 0.1667, 0.5, 0.4902], ["Si", 0.3333, 0.8333, 0.4902], ["Si", 0.1667, 1.0, 0.4902], ["Si", 0.3333, 0.3333, 0.4902], ["Si", 0.5, 0.6667, 0.4902], ["Si", 0.5, 0.1667, 0.4902], ["Si", 0.6667, 0.5, 0.4902], ["Si", 0.8333, 0.8333, 0.4902], ["Si", 0.6667, 1.0, 0.4902], ["Si", 0.8333, 0.3333, 0.4902], ["Si", 0.0, 0.6667, 0.4902], ["Si", 0.0, 0.1667, 0.4902], ["C", 0.1667, 0.6667, 0.4764], ["C", 0.3333, 0.0, 0.4764], ["C", 0.1667, 0.1667, 0.4764], ["C", 0.3333, 0.5, 0.4764], ["C", 0.5, 0.8333, 0.4764], ["C", 0.5, 0.3333, 0.4764], ["C", 0.6667, 0.6667, 0.4764], ["C", 0.8333, 0.0, 0.4764], ["C", 0.6667, 0.1667, 0.4764], ["C", 0.8333, 0.5, 0.4764], ["C", 0.0, 0.8333, 0.4764], ["C", 0.0, 0.3333, 0.4764], ["Si", 0.1667, 0.6667, 0.435], ["Si", 0.3333, 0.0, 0.435], ["Si", 0.1667, 0.1667, 0.435], ["Si", 0.3333, 0.5, 0.435], ["Si", 0.5, 0.8333, 0.435], ["Si", 0.5, 0.3333, 0.435], ["Si", 0.6667, 0.6667, 0.435], ["Si", 0.8333, 0.0, 0.435], ["Si", 0.6667, 0.1667, 0.435], ["Si", 0.8333, 0.5, 0.435], ["Si", 0.0, 0.8333, 0.435], ["Si", 0.0, 0.3333, 0.435], ["C", 1.0, 0.5, 0.4214], ["C", 0.1667, 0.8333, 0.4214], ["C", 0.0, 0.0, 0.4214], ["C", 0.1667, 0.3333, 0.4214], ["C", 0.3333, 0.6667, 0.4214], ["C", 0.3333, 0.1667, 0.4214], ["C", 0.5, 0.5, 0.4214], ["C", 0.6667, 0.8333, 0.4214], ["C", 0.5, 1.0, 0.4214], ["C", 0.6667, 0.3333, 0.4214], ["C", 0.8333, 0.6667, 0.4214], ["C", 0.8333, 0.1667, 0.4214], ["Si", 1.0, 0.5, 0.3799], ["Si", 0.1667, 0.8333, 0.3799], ["Si", 0.0, 0.0, 0.3799], ["Si", 0.1667, 0.3333, 0.3799], ["Si", 0.3333, 0.6667, 0.3799], ["Si", 0.3333, 0.1667, 0.3799], ["Si", 0.5, 0.5, 0.3799], ["Si", 0.6667, 0.8333, 0.3799], ["Si", 0.5, 1.0, 0.3799], ["Si", 0.6667, 0.3333, 0.3799], ["Si", 0.8333, 0.6667, 0.3799], ["Si", 0.8333, 0.1667, 0.3799], ["C", 0.1667, 0.6667, 0.366], ["C", 0.3333, 0.0, 0.366], ["C", 0.1667, 0.1667, 0.366], ["C", 0.3333, 0.5, 0.366], ["C", 0.5, 0.8333, 0.366], ["C", 0.5, 0.3333, 0.366], ["C", 0.6667, 0.6667, 0.366], ["C", 0.8333, 0.0, 0.366], ["C", 0.6667, 0.1667, 0.366], ["C", 0.8333, 0.5, 0.366], ["C", 0.0, 0.8333, 0.366], ["C", 0.0, 0.3333, 0.366], ["H", 0.1667, 0.6667, 0.3426], ["H", 0.3333, 0.0, 0.3426], ["H", 0.1667, 0.1667, 0.3426], ["H", 0.3333, 0.5, 0.3426], ["H", 0.5, 0.8333, 0.3426], ["H", 0.5, 0.3333, 0.3426], ["H", 0.6667, 0.6667, 0.3426], ["H", 0.8333, 0.0, 0.3426], ["H", 0.6667, 0.1667, 0.3426], ["H", 0.8333, 0.5, 0.3426], ["H", 0.0, 0.8333, 0.3426], ["H", 0.0, 0.3333, 0.3426], ["Si", 0.9993, 0.5064, 0.0003], ["Si", 0.1688, 0.8359, 0.9988], ["Si", 0.0025, 0.0002, 0.9988], ["Si", 0.1683, 0.3362, 0.0002], ["Si", 0.3338, 0.6712, 0.9991], ["Si", 0.3343, 0.1696, 1.0], ["Si", 0.5016, 0.5037, 0.0], ["Si", 0.6627, 0.833, 0.9999], ["Si", 0.5009, 0.0021, 0.9997], ["Si", 0.6677, 0.3385, 0.9999], ["Si", 0.8331, 0.6686, 0.0002], ["Si", 0.8333, 0.1698, 0.9982], ["C", 0.1686, 0.6713, 0.0138], ["C", 0.3341, 0.0029, 0.0133], ["C", 0.1668, 0.1678, 0.0136], ["C", 0.3344, 0.504, 0.0133], ["C", 0.4986, 0.8359, 0.0141], ["C", 0.4992, 0.3354, 0.0138], ["C", 0.6665, 0.6685, 0.0142], ["C", 0.835, 0.0018, 0.0124], ["C", 0.6668, 0.1695, 0.0131], ["C", 0.8319, 0.5025, 0.0147], ["C", 0.0021, 0.835, 0.0132], ["C", 0.0007, 0.3362, 0.0131], ["Si", 0.1672, 0.6678, 0.0549], ["Si", 0.3335, 0.0004, 0.0549], ["Si", 0.1664, 0.1666, 0.055], ["Si", 0.3336, 0.501, 0.0549], ["Si", 0.4995, 0.8337, 0.0551], ["Si", 0.4998, 0.3335, 0.0551], ["Si", 0.6665, 0.6668, 0.0551], ["Si", 0.8339, 0.0005, 0.0543], ["Si", 0.6668, 0.1671, 0.0547], ["Si", 0.8329, 0.5003, 0.0553], ["Si", 0.0005, 0.8335, 0.0548], ["Si", 0.9999, 0.3335, 0.0546], ["C", 0.1667, 0.5, 0.0689], ["C", 0.3333, 0.8333, 0.0689], ["C", 0.1667, 1.0, 0.0689], ["C", 0.3333, 0.3333, 0.0689], ["C", 0.5, 0.6667, 0.0689], ["C", 0.5, 0.1667, 0.0689], ["C", 0.6667, 0.5, 0.0689], ["C", 0.8333, 0.8333, 0.0689], ["C", 0.6667, 1.0, 0.0689], ["C", 0.8333, 0.3333, 0.0689], ["C", 0.0, 0.6667, 0.0689], ["C", 0.0, 0.1667, 0.0689], ["Si", 0.1667, 0.5, 0.1104], ["Si", 0.3333, 0.8333, 0.1104], ["Si", 0.1667, 1.0, 0.1104], ["Si", 0.3333, 0.3333, 0.1104], ["Si", 0.5, 0.6667, 0.1104], ["Si", 0.5, 0.1667, 0.1104], ["Si", 0.6667, 0.5, 0.1104], ["Si", 0.8333, 0.8333, 0.1104], ["Si", 0.6667, 1.0, 0.1104], ["Si", 0.8333, 0.3333, 0.1104], ["Si", 0.0, 0.6667, 0.1104], ["Si", 0.0, 0.1667, 0.1104], ["C", 0.1667, 0.6667, 0.1242], ["C", 0.3333, 0.0, 0.1242], ["C", 0.1667, 0.1667, 0.1242], ["C", 0.3333, 0.5, 0.1242], ["C", 0.5, 0.8333, 0.1242], ["C", 0.5, 0.3333, 0.1242], ["C", 0.6667, 0.6667, 0.1242], ["C", 0.8333, 0.0, 0.1242], ["C", 0.6667, 0.1667, 0.1242], ["C", 0.8333, 0.5, 0.1242], ["C", 0.0, 0.8333, 0.1242], ["C", 0.0, 0.3333, 0.1242], ["Si", 0.1667, 0.6667, 0.1656], ["Si", 0.3333, 0.0, 0.1656], ["Si", 0.1667, 0.1667, 0.1656], ["Si", 0.3333, 0.5, 0.1656], ["Si", 0.5, 0.8333, 0.1656], ["Si", 0.5, 0.3333, 0.1656], ["Si", 0.6667, 0.6667, 0.1656], ["Si", 0.8333, 0.0, 0.1656], ["Si", 0.6667, 0.1667, 0.1656], ["Si", 0.8333, 0.5, 0.1656], ["Si", 0.0, 0.8333, 0.1656], ["Si", 0.0, 0.3333, 0.1656], ["C", 1.0, 0.5, 0.1792], ["C", 0.1667, 0.8333, 0.1792], ["C", 0.0, 0.0, 0.1792], ["C", 0.1667, 0.3333, 0.1792], ["C", 0.3333, 0.6667, 0.1792], ["C", 0.3333, 0.1667, 0.1792], ["C", 0.5, 0.5, 0.1792], ["C", 0.6667, 0.8333, 0.1792], ["C", 0.5, 1.0, 0.1792], ["C", 0.6667, 0.3333, 0.1792], ["C", 0.8333, 0.6667, 0.1792], ["C", 0.8333, 0.1667, 0.1792], ["Si", 1.0, 0.5, 0.2207], ["Si", 0.1667, 0.8333, 0.2207], ["Si", 0.0, 0.0, 0.2207], ["Si", 0.1667, 0.3333, 0.2207], ["Si", 0.3333, 0.6667, 0.2207], ["Si", 0.3333, 0.1667, 0.2207], ["Si", 0.5, 0.5, 0.2207], ["Si", 0.6667, 0.8333, 0.2207], ["Si", 0.5, 1.0, 0.2207], ["Si", 0.6667, 0.3333, 0.2207], ["Si", 0.8333, 0.6667, 0.2207], ["Si", 0.8333, 0.1667, 0.2207], ["C", 0.1667, 0.6667, 0.2346], ["C", 0.3333, 0.0, 0.2346], ["C", 0.1667, 0.1667, 0.2346], ["C", 0.3333, 0.5, 0.2346], ["C", 0.5, 0.8333, 0.2346], ["C", 0.5, 0.3333, 0.2346], ["C", 0.6667, 0.6667, 0.2346], ["C", 0.8333, 0.0, 0.2346], ["C", 0.6667, 0.1667, 0.2346], ["C", 0.8333, 0.5, 0.2346], ["C", 0.0, 0.8333, 0.2346], ["C", 0.0, 0.3333, 0.2346], ["H", 0.1667, 0.6667, 0.258], ["H", 0.3333, 0.0, 0.258], ["H", 0.1667, 0.1667, 0.258], ["H", 0.3333, 0.5, 0.258], ["H", 0.5, 0.8333, 0.258], ["H", 0.5, 0.3333, 0.258], ["H", 0.6667, 0.6667, 0.258], ["H", 0.8333, 0.0, 0.258], ["H", 0.6667, 0.1667, 0.258], ["H", 0.8333, 0.5, 0.258], ["H", 0.0, 0.8333, 0.258], ["H", 0.0, 0.3333, 0.258], ["Sn", 0.6145, 0.9142, 0.8621], ["O", 0.3364, 0.9864, 0.9125], ["O", 0.6687, 0.3418, 0.6365], ["O", 0.0785, 0.5746, 0.7442], ["Sn", 0.1739, 0.9976, 0.9353], ["O", 0.4744, 0.4947, 0.6373], ["O", 0.2645, 0.4102, 0.8494], ["O", 0.9757, 0.8564, 0.761], ["Sn", 0.3384, 0.3496, 0.9374], ["Sn", 0.1953, 0.2281, 0.7344], ["Sn", 0.6205, 0.3581, 0.7935], ["O", 0.8693, 0.1704, 0.9071], ["O", 0.6562, 0.9158, 0.8191], ["La", 0.469, 0.8917, 0.7863], ["La", 0.512, 0.4866, 0.8713], ["O", 0.0123, 0.9942, 0.9624], ["O", 0.4961, 0.1078, 0.6868], ["O", 0.05, 0.4173, 0.8788], ["Sn", 0.0188, 0.5463, 0.6779], ["O", 0.9545, 0.6841, 0.6901], ["O", 0.1906, 0.1576, 0.7764], ["O", 0.6449, 0.8263, 0.965], ["O", 0.3048, 0.4716, 0.9083], ["O", 0.8155, 0.4372, 0.9129], ["La", 0.4719, 0.8648, 0.6756], ["O", 0.5717, 0.929, 0.9081], ["O", 0.1603, 0.675, 0.8495], ["O", 0.5179, 0.3737, 0.9162], ["O", 0.4772, 0.6946, 0.8641], ["O", 0.4988, 0.0015, 0.9634], ["O", 0.9964, 0.5209, 0.9658], ["O", 0.3873, 0.8081, 0.7376], ["Sn", 0.0841, 0.9624, 0.7995], ["O", 0.8316, 0.187, 0.6356], ["O", 0.8191, 0.4435, 0.8083], ["O", 0.7145, 0.0574, 0.6872], ["O", 0.524, 0.0214, 0.6353], ["O", 0.5041, 0.499, 0.964], ["O", 0.2457, 0.7121, 0.9029], ["Sn", 0.5646, 0.4209, 0.7319], ["Sn", 0.2975, 0.4705, 0.6626], ["La", 0.839, 0.4065, 0.8602], ["La", 0.6334, 0.1852, 0.923], ["O", 0.0054, 0.3248, 0.7929], ["O", 0.8424, 0.3592, 0.6909], ["O", 0.3337, 0.1716, 0.6373], ["Sn", 0.4563, 0.1423, 0.8425], ["O", 0.5145, 0.4464, 0.7736], ["O", 0.5466, 0.3958, 0.6882], ["O", 0.3256, 0.6514, 0.6373], ["Sn", 0.7137, 0.5256, 0.9355], ["O", 0.1816, 0.9966, 0.6915], ["O", 0.1836, 0.1674, 0.9139], ["La", 0.0351, 0.1857, 0.87], ["O", 0.3295, 0.675, 0.9632], ["O", 0.1288, 0.444, 0.6904], ["O", 0.7472, 0.5721, 0.856], ["Sn", 0.2654, 0.5995, 0.7242], ["O", 0.8099, 0.9209, 0.874], ["La", 0.2813, 0.4063, 0.7984], ["Sn", 0.6854, 0.2051, 0.6644], ["O", 0.691, 0.6322, 0.7246], ["O", 0.2999, 0.6368, 0.7954], ["O", 0.2406, 0.2805, 0.6868], ["O", 0.4364, 0.942, 0.8527], ["O", 0.8773, 0.8841, 0.6894], ["O", 0.6665, 0.3482, 0.9643], ["Sn", 0.8004, 0.8528, 0.7379], ["O", 0.6513, 0.823, 0.6392], ["O", 0.6839, 0.3475, 0.7512], ["O", 0.7352, 0.6864, 0.9078], ["O", 0.1651, 0.8361, 0.6368], ["O", 0.1851, 0.8497, 0.9623], ["Sn", 0.8421, 0.12, 0.8069], ["O", 0.0011, 0.5039, 0.636], ["O", 0.9917, 0.1589, 0.7265], ["O", 0.4809, 0.338, 0.8282], ["La", 0.0259, 0.3933, 0.9314], ["O", 0.0078, 0.0026, 0.636], ["Sn", 0.8712, 0.771, 0.8694], ["O", 0.3735, 0.2153, 0.7284], ["La", 0.8767, 0.2973, 0.7434], ["O", 0.9922, 0.8052, 0.8316], ["O", 0.8058, 0.1642, 0.8478], ["O", 0.7319, 0.0872, 0.7703], ["La", 0.0761, 0.6143, 0.7988], ["O", 0.0542, 0.8593, 0.8961], ["La", 0.161, 0.8392, 0.7319], ["Sn", 0.3822, 0.835, 0.9348], ["O", 0.1503, 0.327, 0.6349], ["O", 0.8322, 0.6755, 0.9647], ["La", 0.8014, 0.947, 0.9301], ["O", 0.2174, 0.7167, 0.692], ["O", 0.1782, 0.3383, 0.9643], ["O", 0.2144, 0.8777, 0.7862], ["O", 0.3285, 0.171, 0.9633], ["La", 0.6751, 0.6423, 0.6728], ["Sn", 0.0252, 0.8587, 0.6632], ["Sn", 0.2582, 0.5724, 0.8725], ["O", 0.2736, 0.4373, 0.7451], ["La", 0.9537, 0.133, 0.6745], ["O", 0.428, 0.6203, 0.6924], ["Sn", 0.2259, 0.8602, 0.873], ["Sn", 0.3686, 0.1896, 0.6808], ["O", 0.5988, 0.2404, 0.8737], ["O", 0.8297, 0.1718, 0.9627], ["O", 0.8538, 0.6922, 0.6361], ["O", 0.2444, 0.0358, 0.8491], ["O", 0.9945, 0.0705, 0.8206], ["O", 0.5339, 0.1428, 0.8028]]}, "structure_after_r2scan": {"lattice_angstrom": [[9.228, 5.328, 0.0], [-9.228, 5.328, 0.0], [0.0, 0.0, 45.628]], "sites_fractional": [["Si", 0.0006, 0.5017, 0.6004], ["Si", 0.1692, 0.8344, 0.6008], ["Si", 0.0016, 0.0002, 0.5998], ["Si", 0.1627, 0.3309, 0.5988], ["Si", 0.3311, 0.6642, 0.6012], ["Si", 0.3352, 0.1678, 0.6023], ["Si", 0.4951, 0.4976, 0.6011], ["Si", 0.6629, 0.8321, 0.6037], ["Si", 0.5044, 0.0037, 0.6002], ["Si", 0.667, 0.3355, 0.6008], ["Si", 0.8378, 0.6712, 0.6007], ["Si", 0.8326, 0.1702, 0.5998], ["C", 0.1675, 0.6676, 0.5871], ["C", 0.3354, 0.0018, 0.5877], ["C", 0.1677, 0.1662, 0.5869], ["C", 0.3311, 0.4988, 0.5867], ["C", 0.4988, 0.8324, 0.5879], ["C", 0.4995, 0.3341, 0.5875], ["C", 0.6658, 0.6664, 0.5887], ["C", 0.8319, 0.9996, 0.5884], ["C", 0.6676, 0.1699, 0.5861], ["C", 0.8339, 0.5025, 0.5873], ["C", 0.0028, 0.8353, 0.5865], ["C", 0.9989, 0.3346, 0.5861], ["Si", 0.1671, 0.667, 0.5456], ["Si", 0.3337, 0.0004, 0.5459], ["Si", 0.1672, 0.1663, 0.5455], ["Si", 0.3331, 0.4999, 0.5454], ["Si", 0.4997, 0.8329, 0.546], ["Si", 0.4997, 0.3333, 0.5459], ["Si", 0.6663, 0.6665, 0.5463], ["Si", 0.8325, 0.9994, 0.5461], ["Si", 0.6668, 0.1674, 0.5452], ["Si", 0.8333, 0.5004, 0.5457], ["Si", 0.0007, 0.8336, 0.5453], ["Si", 0.9996, 0.3336, 0.5451], ["C", 0.1667, 0.5, 0.5317], ["C", 0.3333, 0.8333, 0.5317], ["C", 0.1667, 1.0, 0.5317], ["C", 0.3333, 0.3333, 0.5317], ["C", 0.5, 0.6667, 0.5317], ["C", 0.5, 0.1667, 0.5317], ["C", 0.6667, 0.5, 0.5317], ["C", 0.8333, 0.8333, 0.5317], ["C", 0.6667, 1.0, 0.5317], ["C", 0.8333, 0.3333, 0.5317], ["C", 0.0, 0.6667, 0.5317], ["C", 0.0, 0.1667, 0.5317], ["Si", 0.1667, 0.5, 0.4902], ["Si", 0.3333, 0.8333, 0.4902], ["Si", 0.1667, 1.0, 0.4902], ["Si", 0.3333, 0.3333, 0.4902], ["Si", 0.5, 0.6667, 0.4902], ["Si", 0.5, 0.1667, 0.4902], ["Si", 0.6667, 0.5, 0.4902], ["Si", 0.8333, 0.8333, 0.4902], ["Si", 0.6667, 1.0, 0.4902], ["Si", 0.8333, 0.3333, 0.4902], ["Si", 0.0, 0.6667, 0.4902], ["Si", 0.0, 0.1667, 0.4902], ["C", 0.1667, 0.6667, 0.4764], ["C", 0.3333, 0.0, 0.4764], ["C", 0.1667, 0.1667, 0.4764], ["C", 0.3333, 0.5, 0.4764], ["C", 0.5, 0.8333, 0.4764], ["C", 0.5, 0.3333, 0.4764], ["C", 0.6667, 0.6667, 0.4764], ["C", 0.8333, 0.0, 0.4764], ["C", 0.6667, 0.1667, 0.4764], ["C", 0.8333, 0.5, 0.4764], ["C", 0.0, 0.8333, 0.4764], ["C", 0.0, 0.3333, 0.4764], ["Si", 0.1667, 0.6667, 0.435], ["Si", 0.3333, 0.0, 0.435], ["Si", 0.1667, 0.1667, 0.435], ["Si", 0.3333, 0.5, 0.435], ["Si", 0.5, 0.8333, 0.435], ["Si", 0.5, 0.3333, 0.435], ["Si", 0.6667, 0.6667, 0.435], ["Si", 0.8333, 0.0, 0.435], ["Si", 0.6667, 0.1667, 0.435], ["Si", 0.8333, 0.5, 0.435], ["Si", 0.0, 0.8333, 0.435], ["Si", 0.0, 0.3333, 0.435], ["C", 1.0, 0.5, 0.4214], ["C", 0.1667, 0.8333, 0.4214], ["C", 0.0, 0.0, 0.4214], ["C", 0.1667, 0.3333, 0.4214], ["C", 0.3333, 0.6667, 0.4214], ["C", 0.3333, 0.1667, 0.4214], ["C", 0.5, 0.5, 0.4214], ["C", 0.6667, 0.8333, 0.4214], ["C", 0.5, 1.0, 0.4214], ["C", 0.6667, 0.3333, 0.4214], ["C", 0.8333, 0.6667, 0.4214], ["C", 0.8333, 0.1667, 0.4214], ["Si", 1.0, 0.5, 0.3799], ["Si", 0.1667, 0.8333, 0.3799], ["Si", 0.0, 0.0, 0.3799], ["Si", 0.1667, 0.3333, 0.3799], ["Si", 0.3333, 0.6667, 0.3799], ["Si", 0.3333, 0.1667, 0.3799], ["Si", 0.5, 0.5, 0.3799], ["Si", 0.6667, 0.8333, 0.3799], ["Si", 0.5, 1.0, 0.3799], ["Si", 0.6667, 0.3333, 0.3799], ["Si", 0.8333, 0.6667, 0.3799], ["Si", 0.8333, 0.1667, 0.3799], ["C", 0.1667, 0.6667, 0.366], ["C", 0.3333, 0.0, 0.366], ["C", 0.1667, 0.1667, 0.366], ["C", 0.3333, 0.5, 0.366], ["C", 0.5, 0.8333, 0.366], ["C", 0.5, 0.3333, 0.366], ["C", 0.6667, 0.6667, 0.366], ["C", 0.8333, 0.0, 0.366], ["C", 0.6667, 0.1667, 0.366], ["C", 0.8333, 0.5, 0.366], ["C", 0.0, 0.8333, 0.366], ["C", 0.0, 0.3333, 0.366], ["H", 0.1667, 0.6667, 0.3426], ["H", 0.3333, 0.0, 0.3426], ["H", 0.1667, 0.1667, 0.3426], ["H", 0.3333, 0.5, 0.3426], ["H", 0.5, 0.8333, 0.3426], ["H", 0.5, 0.3333, 0.3426], ["H", 0.6667, 0.6667, 0.3426], ["H", 0.8333, 0.0, 0.3426], ["H", 0.6667, 0.1667, 0.3426], ["H", 0.8333, 0.5, 0.3426], ["H", 0.0, 0.8333, 0.3426], ["H", 0.0, 0.3333, 0.3426], ["Si", 0.9988, 0.503, 0.0002], ["Si", 0.1681, 0.8321, 0.9992], ["Si", 0.0021, 0.9973, 0.999], ["Si", 0.1682, 0.3333, 0.0003], ["Si", 0.333, 0.6672, 0.9994], ["Si", 0.3338, 0.1664, 0.0003], ["Si", 0.5016, 0.5008, 0.0], ["Si", 0.6619, 0.8302, 0.9999], ["Si", 0.5, 0.9986, 0.9999], ["Si", 0.6675, 0.3349, 0.0004], ["Si", 0.8328, 0.666, 0.0002], ["Si", 0.8331, 0.1666, 0.9979], ["C", 0.1677, 0.6678, 0.0136], ["C", 0.3336, 0.9999, 0.0132], ["C", 0.1664, 0.1653, 0.0134], ["C", 0.3343, 0.5009, 0.0132], ["C", 0.4979, 0.8329, 0.014], ["C", 0.4992, 0.3327, 0.0137], ["C", 0.6664, 0.6664, 0.0139], ["C", 0.8343, 0.999, 0.0121], ["C", 0.6666, 0.1662, 0.0128], ["C", 0.832, 0.5001, 0.0145], ["C", 0.0017, 0.8323, 0.0131], ["C", 0.0003, 0.3334, 0.0128], ["Si", 0.1671, 0.6673, 0.055], ["Si", 0.3334, 0.9999, 0.0549], ["Si", 0.1663, 0.1661, 0.055], ["Si", 0.3337, 0.5006, 0.0549], ["Si", 0.4993, 0.8331, 0.0551], ["Si", 0.4997, 0.3331, 0.0551], ["Si", 0.6664, 0.6663, 0.0551], ["Si", 0.8339, 1.0, 0.0543], ["Si", 0.6668, 0.1664, 0.0547], ["Si", 0.8329, 0.5, 0.0553], ["Si", 0.0004, 0.833, 0.0548], ["Si", 0.9999, 0.3331, 0.0546], ["C", 0.1667, 0.5, 0.0689], ["C", 0.3333, 0.8333, 0.0689], ["C", 0.1667, 1.0, 0.0689], ["C", 0.3333, 0.3333, 0.0689], ["C", 0.5, 0.6667, 0.0689], ["C", 0.5, 0.1667, 0.0689], ["C", 0.6667, 0.5, 0.0689], ["C", 0.8333, 0.8333, 0.0689], ["C", 0.6667, 1.0, 0.0689], ["C", 0.8333, 0.3333, 0.0689], ["C", 0.0, 0.6667, 0.0689], ["C", 0.0, 0.1667, 0.0689], ["Si", 0.1667, 0.5, 0.1104], ["Si", 0.3333, 0.8333, 0.1104], ["Si", 0.1667, 1.0, 0.1104], ["Si", 0.3333, 0.3333, 0.1104], ["Si", 0.5, 0.6667, 0.1104], ["Si", 0.5, 0.1667, 0.1104], ["Si", 0.6667, 0.5, 0.1104], ["Si", 0.8333, 0.8333, 0.1104], ["Si", 0.6667, 1.0, 0.1104], ["Si", 0.8333, 0.3333, 0.1104], ["Si", 0.0, 0.6667, 0.1104], ["Si", 0.0, 0.1667, 0.1104], ["C", 0.1667, 0.6667, 0.1242], ["C", 0.3333, 0.0, 0.1242], ["C", 0.1667, 0.1667, 0.1242], ["C", 0.3333, 0.5, 0.1242], ["C", 0.5, 0.8333, 0.1242], ["C", 0.5, 0.3333, 0.1242], ["C", 0.6667, 0.6667, 0.1242], ["C", 0.8333, 0.0, 0.1242], ["C", 0.6667, 0.1667, 0.1242], ["C", 0.8333, 0.5, 0.1242], ["C", 0.0, 0.8333, 0.1242], ["C", 0.0, 0.3333, 0.1242], ["Si", 0.1667, 0.6667, 0.1656], ["Si", 0.3333, 0.0, 0.1656], ["Si", 0.1667, 0.1667, 0.1656], ["Si", 0.3333, 0.5, 0.1656], ["Si", 0.5, 0.8333, 0.1656], ["Si", 0.5, 0.3333, 0.1656], ["Si", 0.6667, 0.6667, 0.1656], ["Si", 0.8333, 0.0, 0.1656], ["Si", 0.6667, 0.1667, 0.1656], ["Si", 0.8333, 0.5, 0.1656], ["Si", 0.0, 0.8333, 0.1656], ["Si", 0.0, 0.3333, 0.1656], ["C", 1.0, 0.5, 0.1792], ["C", 0.1667, 0.8333, 0.1792], ["C", 0.0, 0.0, 0.1792], ["C", 0.1667, 0.3333, 0.1792], ["C", 0.3333, 0.6667, 0.1792], ["C", 0.3333, 0.1667, 0.1792], ["C", 0.5, 0.5, 0.1792], ["C", 0.6667, 0.8333, 0.1792], ["C", 0.5, 1.0, 0.1792], ["C", 0.6667, 0.3333, 0.1792], ["C", 0.8333, 0.6667, 0.1792], ["C", 0.8333, 0.1667, 0.1792], ["Si", 1.0, 0.5, 0.2207], ["Si", 0.1667, 0.8333, 0.2207], ["Si", 0.0, 0.0, 0.2207], ["Si", 0.1667, 0.3333, 0.2207], ["Si", 0.3333, 0.6667, 0.2207], ["Si", 0.3333, 0.1667, 0.2207], ["Si", 0.5, 0.5, 0.2207], ["Si", 0.6667, 0.8333, 0.2207], ["Si", 0.5, 1.0, 0.2207], ["Si", 0.6667, 0.3333, 0.2207], ["Si", 0.8333, 0.6667, 0.2207], ["Si", 0.8333, 0.1667, 0.2207], ["C", 0.1667, 0.6667, 0.2346], ["C", 0.3333, 0.0, 0.2346], ["C", 0.1667, 0.1667, 0.2346], ["C", 0.3333, 0.5, 0.2346], ["C", 0.5, 0.8333, 0.2346], ["C", 0.5, 0.3333, 0.2346], ["C", 0.6667, 0.6667, 0.2346], ["C", 0.8333, 0.0, 0.2346], ["C", 0.6667, 0.1667, 0.2346], ["C", 0.8333, 0.5, 0.2346], ["C", 0.0, 0.8333, 0.2346], ["C", 0.0, 0.3333, 0.2346], ["H", 0.1667, 0.6667, 0.258], ["H", 0.3333, 0.0, 0.258], ["H", 0.1667, 0.1667, 0.258], ["H", 0.3333, 0.5, 0.258], ["H", 0.5, 0.8333, 0.258], ["H", 0.5, 0.3333, 0.258], ["H", 0.6667, 0.6667, 0.258], ["H", 0.8333, 0.0, 0.258], ["H", 0.6667, 0.1667, 0.258], ["H", 0.8333, 0.5, 0.258], ["H", 0.0, 0.8333, 0.258], ["H", 0.0, 0.3333, 0.258], ["Sn", 0.6187, 0.9023, 0.8619], ["O", 0.3343, 0.9739, 0.912], ["O", 0.6662, 0.3362, 0.6367], ["O", 0.0713, 0.5545, 0.7435], ["Sn", 0.1764, 0.9913, 0.9362], ["O", 0.4774, 0.4932, 0.6376], ["O", 0.2681, 0.3961, 0.848], ["O", 0.9807, 0.8656, 0.7602], ["Sn", 0.339, 0.342, 0.938], ["Sn", 0.2045, 0.2155, 0.7347], ["Sn", 0.6299, 0.3475, 0.7925], ["O", 0.8654, 0.1615, 0.905], ["O", 0.6459, 0.8847, 0.8172], ["La", 0.4485, 0.8507, 0.787], ["La", 0.5136, 0.4639, 0.8719], ["O", 0.0125, 0.9901, 0.9622], ["O", 0.5032, 0.1089, 0.6871], ["O", 0.0546, 0.405, 0.8775], ["Sn", 0.0189, 0.5461, 0.6768], ["O", 0.9613, 0.6895, 0.6908], ["O", 0.2057, 0.1491, 0.7772], ["O", 0.6431, 0.8227, 0.9648], ["O", 0.31, 0.4608, 0.9072], ["O", 0.8134, 0.4248, 0.9128], ["La", 0.4715, 0.8598, 0.674], ["O", 0.572, 0.9173, 0.9077], ["O", 0.1639, 0.6633, 0.8484], ["O", 0.5178, 0.3606, 0.917], ["O", 0.4828, 0.6809, 0.863], ["O", 0.4969, 0.9953, 0.9632], ["O", 0.9953, 0.5141, 0.9653], ["O", 0.3798, 0.7862, 0.7387], ["Sn", 0.0939, 0.9538, 0.8011], ["O", 0.8321, 0.1802, 0.6359], ["O", 0.8201, 0.4364, 0.8105], ["O", 0.7345, 0.0768, 0.6914], ["O", 0.5272, 0.017, 0.6358], ["O", 0.505, 0.4939, 0.9638], ["O", 0.2524, 0.7016, 0.9021], ["Sn", 0.5822, 0.4418, 0.7324], ["Sn", 0.3001, 0.4692, 0.6611], ["La", 0.833, 0.3794, 0.8616], ["La", 0.6298, 0.1744, 0.9242], ["O", 0.9314, 0.2649, 0.7854], ["O", 0.8392, 0.3674, 0.6903], ["O", 0.3329, 0.1681, 0.638], ["Sn", 0.4609, 0.1232, 0.8395], ["O", 0.5367, 0.4564, 0.7744], ["O", 0.5621, 0.4095, 0.6896], ["O", 0.3274, 0.6508, 0.6376], ["Sn", 0.7138, 0.516, 0.9364], ["O", 0.187, 0.9984, 0.6924], ["O", 0.184, 0.1563, 0.9132], ["La", 0.0333, 0.1708, 0.8702], ["O", 0.3287, 0.6664, 0.9631], ["O", 0.122, 0.4323, 0.6898], ["O", 0.7469, 0.5519, 0.8565], ["Sn", 0.2579, 0.5805, 0.7234], ["O", 0.812, 0.9056, 0.873], ["La", 0.3098, 0.399, 0.7986], ["Sn", 0.6905, 0.2039, 0.6636], ["O", 0.6916, 0.667, 0.727], ["O", 0.2916, 0.612, 0.7959], ["O", 0.2493, 0.2822, 0.6875], ["O", 0.439, 0.9262, 0.8514], ["O", 0.8781, 0.8901, 0.6909], ["O", 0.6669, 0.3408, 0.9644], ["Sn", 0.8392, 0.8882, 0.7353], ["O", 0.6506, 0.8227, 0.6397], ["O", 0.6992, 0.358, 0.7502], ["O", 0.7368, 0.6723, 0.9073], ["O", 0.1688, 0.8318, 0.637], ["O", 0.1843, 0.8417, 0.9622], ["Sn", 0.8259, 0.0718, 0.8044], ["O", 0.0015, 0.4977, 0.6358], ["O", 0.9943, 0.1229, 0.7271], ["O", 0.4821, 0.318, 0.8255], ["La", 0.0254, 0.3858, 0.9319], ["O", 0.007, 0.9985, 0.6365], ["Sn", 0.8698, 0.7524, 0.8688], ["O", 0.3936, 0.227, 0.7289], ["La", 0.8611, 0.2675, 0.7372], ["O", 0.981, 0.7854, 0.8293], ["O", 0.789, 0.1281, 0.8457], ["O", 0.7485, 0.9796, 0.761], ["La", 0.0634, 0.5954, 0.7984], ["O", 0.0557, 0.8434, 0.8937], ["La", 0.1617, 0.8279, 0.7309], ["Sn", 0.3834, 0.8255, 0.935], ["O", 0.1514, 0.3233, 0.6349], ["O", 0.8321, 0.6709, 0.9645], ["La", 0.8017, 0.9358, 0.9306], ["O", 0.2174, 0.7084, 0.692], ["O", 0.1779, 0.3331, 0.964], ["O", 0.2059, 0.8535, 0.7849], ["O", 0.328, 0.1654, 0.9632], ["La", 0.6768, 0.6508, 0.6714], ["Sn", 0.0338, 0.8593, 0.6625], ["Sn", 0.2642, 0.5607, 0.8718], ["O", 0.2631, 0.4194, 0.746], ["La", 0.9706, 0.1417, 0.6717], ["O", 0.4228, 0.6117, 0.6928], ["Sn", 0.2288, 0.8461, 0.8726], ["Sn", 0.3803, 0.1958, 0.6807], ["O", 0.5873, 0.2244, 0.8728], ["O", 0.831, 0.1671, 0.962], ["O", 0.8562, 0.6921, 0.6369], ["O", 0.2454, 0.0131, 0.8438], ["O", 0.9974, 0.0597, 0.8196], ["O", 0.5495, 0.1291, 0.7997]]}, "definitions": "The barrier for holes is the channel's valence edge less the insulator's, and that for electrons is the insulator's conduction edge less the channel's. By our own rule, the glass's valence edge passes over one filled level for every 20 anions, which in oxides usually puts it 0.2 to 0.7 eV under the highest, and with nitrogen can put it further. Its conduction edge passes over up to as many empty levels that are spread over fewer than ten atoms.", "run_times": ["r²SCAN and HSE06 on the channel's crystal (8 atoms): 8 s on 16 vCPUs (Intel Xeon).", "melt, quench and vibrations of the glass with PET-MAD, 6 runs (98 atoms): 1,470 to 5,160 s each on 4 vCPUs (AMD EPYC).", "r²SCAN relaxation of the glass in the DFT code, 6 runs (98 atoms): 181 to 805 s each on 16 vCPUs (AMD EPYC, Intel Xeon).", "levels of the glass in the DFT code, once with HSE06 and twice with dielectric-dependent PBE0, 6 runs (98 atoms): 335 to 535 s each on 16 vCPUs (AMD EPYC, Intel Xeon).", "melt and quench of the insulator on the channel with PET-MAD, 10 runs (278 atoms): 742 to 1,832 s each on 16 vCPUs (AMD EPYC, Intel Xeon).", "r²SCAN relaxation of the stack in the DFT code, 10 runs (374 atoms): 256 to 537 s each on 16 vCPUs (Intel Xeon)."]}